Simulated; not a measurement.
{"series": "Selective deposition: Ru(dmpd)₂ [bis(2,4-dimethylpentadienyl)ruthenium] on each surface", "what_changes": "the surface", "about": "These values are gathered from the members' own records, and the series may have further members that aren't given here. A pair of members is compared in the methods that have both. The methods disagree on it if two put it in opposite orders, each by more than any stated margin, and it's otherwise too close to tell if one is within that margin. Signs are counted likewise. A percentage is null where the mean size is within the margin. Agreement between methods doesn't show that they're right.", "quantities": [{"quantity": "the whole molecule's adsorption energy, in eV", "methods_and_checks": ["Plane-wave PAW DFT on slabs in the DFT code. Learned potentials proposed the structures, r²SCAN+rVV10 converged them, and any other method is a single point on those. Energies have no zero-point terms. The fastest of the searched reactions is taken for each member, by transition-state theory at 250 °C and 10 Pa, so its sort can change along the series. No rate can exceed the gas's collisions with a site. A star marks what is bound to the surface, and an amorphous face is one small patch, whose sites may not be typical. A product can fall back until its by-product leaves, or until a further step uses it up, which is assumed to take a second. An H atom that splits off an arriving molecule on a metal is assumed not to return. This method's transition states missed our check against measurements: r²SCAN+rVV10 put 18 of 19, mostly of small molecules on silicon and metals, lower against the gas than experiments do, and was off by 0.38 eV on average (76% of their mean size, or 3.7 decades in a rate at 250 °C), and rev-vdW-DF2 by 0.30 eV (59%). A second check judged r²SCAN+rVV10's mean errors by pass marks that we fixed beforehand. Its measurements are mostly of small molecules, and its desorptions mostly of weakly bound ones, near 200 K. The 55 free-energy barriers to desorption from metals were 22% off, mostly too high, which passes, but is no better than guessing one value for all (rev-vdW-DF2 was 30% off, mostly too low, and misses). Without Au and Ag r²SCAN+rVV10's error is 32%, which would miss. The 31 on bare oxides and graphite were 18% off, which passes (rev-vdW-DF2 was 29% off, and misses). The 20 prefactors of desorption were 1.5 decades off, mostly too high, which only just passes, but is no better than guessing one value for all. The 16 free-energy barriers to a first reaction on metals were 26% off, mostly too low, which misses (rev-vdW-DF2 was 26% off, mostly too low, and misses). The 14 free-energy barriers to a layer's decomposition on metals were 51% off, mostly too high, which misses, and is no better than guessing one value for all (rev-vdW-DF2 was 50% off, and misses). The worst was four times too high, in a perfect layer that left its fragments no free site, and 3 more layers gave no value. The 10 chances that a precursor reacts at a collision were 4.2 decades off, too high in 8, which misses, and is no better than guessing one value for all (rev-vdW-DF2 was 4.0 decades off, too high in 8, and misses). About half of those references are our estimates from the dose that saturates a face, whereas the calculation is for its best site. The 12 chances that H₂ or CH₄ reacts at a collision with a metal were 1.6 decades off, too high in 12, which passes (rev-vdW-DF2 was 1.0 decades off, too high in 10, and passes). The 43 full layers' densities were 27% off, which misses. On metals the outcome was right for 42 of 43 molecules that react on heating, and 18 of 27 that leave whole, which misses. Another 5 of its slowest cases hadn't ended. No rate was checked for a precursor of Mo, Ru or Hf, on a native oxide, or for any precursor on a layer. These are calculated steps on ideal slabs, and no forecast of whether or where a film grows, even where the methods agree. A rule that we built on such steps called 22 of 50 published cases of selective deposition rightly (44%), where always saying “no selectivity” gets 25."], "members": [{"member": "AlN(0001), with NH₂ on three in four of the top Al atoms and NH₃ on the rest", "rev-vdW-DF2": -0.61, "optB88-vdW": -0.87, "ωB97M-V": -0.85}, {"member": "Cu₂O(100) with 5.6 bridging OH per nm² (a model of copper's native oxide)", "r²SCAN+rVV10": -1.02, "rev-vdW-DF2": -0.75, "optB88-vdW": -1.02, "HSE06-D3(BJ)": -1.12}, {"member": "Si(100)-(2×1), with one H on each dimer atom", "note": "The bound molecule comes within 2.9 Å of its periodic image, so its energy includes that contact. Our H-terminated Si(100) is taken to keep all its H, but a dimer's loss of H₂ costs only 2.2 eV on average in r²SCAN+rVV10. So a hot face has some bare dimers, whose reactions are left out, and can outweigh those that are given.", "optB88-vdW": -0.8, "HSE06-D3(BJ)": -0.72, "ωB97M-V": -0.72}, {"member": "amorphous Al₂O₃ with 7.2 OH per nm²", "note": "Its cell is the wider one.", "r²SCAN+rVV10": -1.16, "rev-vdW-DF2": -1.01, "optB88-vdW": -1.32, "HSE06-D3(BJ)": -1.29, "ωB97M-V": -1.24}, {"member": "amorphous HfO₂ with 6.7 OH per nm²", "r²SCAN+rVV10": -1.49, "rev-vdW-DF2": -1.2, "optB88-vdW": -1.59, "HSE06-D3(BJ)": -1.72, "ωB97M-V": -1.64}, {"member": "amorphous MoO₃ with 4.1 OH per nm² (a model of molybdenum's native oxide)", "note": "D3's coefficients for Mo switch near these structures, by a step of about 0.17 eV for each such atom, so HSE06-D3(BJ)'s values are less sure.", "r²SCAN+rVV10": -1.75, "rev-vdW-DF2": -1.38, "optB88-vdW": -1.92, "HSE06-D3(BJ)": -1.47}, {"member": "amorphous Si₃N₄ with 4.3 NH₂ and 4.3 NH per nm²", "r²SCAN+rVV10": -0.9, "rev-vdW-DF2": -0.74, "optB88-vdW": -1.03, "HSE06-D3(BJ)": -1.01, "ωB97M-V": -1.03}, {"member": "amorphous Ta₂O₅ with 4.7 OH per nm²", "r²SCAN+rVV10": -1.41, "rev-vdW-DF2": -1.12, "optB88-vdW": -1.5, "HSE06-D3(BJ)": -1.58, "ωB97M-V": -1.49}, {"member": "amorphous TiO₂ with 4.1 OH per nm²", "r²SCAN+rVV10": -1.3, "rev-vdW-DF2": -1.1, "optB88-vdW": -1.48, "HSE06-D3(BJ)": -1.53}, {"member": "bare Co(0001)", "note": "Its cell is the wider one. The lowest pose, at -2.34 eV in r²SCAN+rVV10, has one of the molecule's own bonds open. It isn't taken as the bound molecule, as a reaction's path opens such a bond on its way. That can be easy, and a molecule that settles in that pose is held more firmly, and may face higher barriers, than is given.", "r²SCAN+rVV10": -1.35, "rev-vdW-DF2": -0.99, "optB88-vdW": -1.06}, {"member": "bare Cu(111)", "note": "Its cell is the wider one.", "r²SCAN+rVV10": -1.17, "rev-vdW-DF2": -0.84, "optB88-vdW": -1.01}, {"member": "bare Mo(110)", "note": "The bound molecule has a bond far longer than in the gas (Ru–C, by 61%), so it's only loosely called whole. Its binding, and the barriers that count from it, are those of a molecule that has already opened or partly come apart.", "r²SCAN+rVV10": -4.78, "rev-vdW-DF2": -4.2, "optB88-vdW": -3.86}, {"member": "bare Ru(0001)", "note": "The bound molecule comes within 2.5 Å of its periodic image, so its energy includes that contact. The bound molecule has a bond far longer than in the gas (Ru–C, by 91%), so it's only loosely called whole. Its binding, and the barriers that count from it, are those of a molecule that has already opened or partly come apart.", "r²SCAN+rVV10": -3.71, "rev-vdW-DF2": -3.01, "optB88-vdW": -2.71}, {"member": "bare W(110)", "note": "The bound molecule comes within 3.0 Å of its periodic image, so its energy includes that contact. The bound molecule has a bond far longer than in the gas (Ru–C, by 84%), so it's only loosely called whole. Its binding, and the barriers that count from it, are those of a molecule that has already opened or partly come apart.", "r²SCAN+rVV10": -5.36, "rev-vdW-DF2": -4.59, "optB88-vdW": -4.15}, {"member": "hydroxylated monoclinic ZrO₂(-111), with 4.5 bridging OH per nm²", "r²SCAN+rVV10": -1.11, "rev-vdW-DF2": -0.87, "optB88-vdW": -1.16, "HSE06-D3(BJ)": -1.32, "ωB97M-V": -1.22}, {"member": "methylated amorphous SiO₂ (a model of SiOCH), with 2.8 Si–CH₃ and 1.4 OH per nm²", "r²SCAN+rVV10": -0.93, "rev-vdW-DF2": -0.78, "optB88-vdW": -1.15, "HSE06-D3(BJ)": -1.01, "ωB97M-V": -1.08}, {"member": "β-Si₃N₄(0001) with 6.0 OH and 6.0 NH per nm²", "r²SCAN+rVV10": -0.9, "rev-vdW-DF2": -0.77, "optB88-vdW": -1.03, "HSE06-D3(BJ)": -0.95, "ωB97M-V": -1.0}]}, {"quantity": "the energy of the fastest reaction's top, from the reactants, in eV"}, {"quantity": "the fastest reaction's barrier from the bound molecule, in eV", "methods_and_checks": ["Plane-wave PAW DFT on slabs in the DFT code. Learned potentials proposed the structures, r²SCAN+rVV10 converged them, and any other method is a single point on those. Energies have no zero-point terms. The fastest of the searched reactions is taken for each member, by transition-state theory at 250 °C and 10 Pa, so its sort can change along the series. No rate can exceed the gas's collisions with a site. A star marks what is bound to the surface, and an amorphous face is one small patch, whose sites may not be typical. A product can fall back until its by-product leaves, or until a further step uses it up, which is assumed to take a second. An H atom that splits off an arriving molecule on a metal is assumed not to return. This method's transition states missed our check against measurements: r²SCAN+rVV10 put 18 of 19, mostly of small molecules on silicon and metals, lower against the gas than experiments do, and was off by 0.38 eV on average (76% of their mean size, or 3.7 decades in a rate at 250 °C), and rev-vdW-DF2 by 0.30 eV (59%). A second check judged r²SCAN+rVV10's mean errors by pass marks that we fixed beforehand. Its measurements are mostly of small molecules, and its desorptions mostly of weakly bound ones, near 200 K. The 55 free-energy barriers to desorption from metals were 22% off, mostly too high, which passes, but is no better than guessing one value for all (rev-vdW-DF2 was 30% off, mostly too low, and misses). Without Au and Ag r²SCAN+rVV10's error is 32%, which would miss. The 31 on bare oxides and graphite were 18% off, which passes (rev-vdW-DF2 was 29% off, and misses). The 20 prefactors of desorption were 1.5 decades off, mostly too high, which only just passes, but is no better than guessing one value for all. The 16 free-energy barriers to a first reaction on metals were 26% off, mostly too low, which misses (rev-vdW-DF2 was 26% off, mostly too low, and misses). The 14 free-energy barriers to a layer's decomposition on metals were 51% off, mostly too high, which misses, and is no better than guessing one value for all (rev-vdW-DF2 was 50% off, and misses). The worst was four times too high, in a perfect layer that left its fragments no free site, and 3 more layers gave no value. The 10 chances that a precursor reacts at a collision were 4.2 decades off, too high in 8, which misses, and is no better than guessing one value for all (rev-vdW-DF2 was 4.0 decades off, too high in 8, and misses). About half of those references are our estimates from the dose that saturates a face, whereas the calculation is for its best site. The 12 chances that H₂ or CH₄ reacts at a collision with a metal were 1.6 decades off, too high in 12, which passes (rev-vdW-DF2 was 1.0 decades off, too high in 10, and passes). The 43 full layers' densities were 27% off, which misses. On metals the outcome was right for 42 of 43 molecules that react on heating, and 18 of 27 that leave whole, which misses. Another 5 of its slowest cases hadn't ended. No rate was checked for a precursor of Mo, Ru or Hf, on a native oxide, or for any precursor on a layer. These are calculated steps on ideal slabs, and no forecast of whether or where a film grows, even where the methods agree. A rule that we built on such steps called 22 of 50 published cases of selective deposition rightly (44%), where always saying “no selectivity” gets 25."], "members": [{"member": "AlN(0001), with NH₂ on three in four of the top Al atoms and NH₃ on the rest", "note": "N–H* + Ru(dmpd)₂ → N–Ru(dmpd)* + Hdmpd. Another proposed path, which might be lower, came to nothing in DFT. Its rate, and any one energy for its whole equation, let the by-product leave as the product takes its settled form, which has more bonds to the face. No barrier to that was searched for, so the rate is an upper limit.", "r²SCAN+rVV10": 2.68, "rev-vdW-DF2": 2.59, "optB88-vdW": 2.48, "HSE06-D3(BJ)": 2.92, "ωB97M-V": 2.83}, {"member": "Cu₂O(100) with 5.6 bridging OH per nm² (a model of copper's native oxide)", "note": "O–H* + Ru(dmpd)₂ → O–Ru(dmpd)* + Hdmpd. Its saddle is very loose, or another motion's. In r²SCAN+rVV10 its products lie 0.43 eV above that top, which can matter more to its rate.", "r²SCAN+rVV10": 1.11, "rev-vdW-DF2": 1.15, "optB88-vdW": 1.07, "HSE06-D3(BJ)": 1.27}, {"member": "Si(100)-(2×1), with one H on each dimer atom", "note": "Si–H* + Ru(dmpd)₂ → Si–Ru(dmpd)* + Hdmpd, with further changes of bonds. Its saddle is very loose, or another motion's. Bonds other than its own changed too, and the energies include that. The bound molecule comes within 2.9 Å of its periodic image, so its energy includes that contact. Our H-terminated Si(100) is taken to keep all its H, but a dimer's loss of H₂ costs only 2.2 eV on average in r²SCAN+rVV10. So a hot face has some bare dimers, whose reactions are left out, and can outweigh those that are given.", "r²SCAN+rVV10": 1.32, "rev-vdW-DF2": 1.25, "optB88-vdW": 1.2, "HSE06-D3(BJ)": 1.44}, {"member": "amorphous Al₂O₃ with 7.2 OH per nm²", "note": "O–H* + Ru(dmpd)₂ → O–Ru(dmpd)* + Hdmpd. Another proposed path, which might be lower, came to nothing in DFT. Its saddle is very loose, or another motion's. In r²SCAN+rVV10 its products lie 0.30 eV above that top, which can matter more to its rate. Its cell is the wider one.", "r²SCAN+rVV10": 1.26, "rev-vdW-DF2": 1.24, "optB88-vdW": 1.18, "HSE06-D3(BJ)": 1.44, "ωB97M-V": 1.31}, {"member": "amorphous HfO₂ with 6.7 OH per nm²", "note": "O–H* + Ru(dmpd)₂ → O–Ru(dmpd)* + Hdmpd. Its top is the highest structure on the lowest way through all that DFT's search calculated, and may be no true saddle. In r²SCAN+rVV10 its products lie 0.29 eV above that top, which can matter more to its rate.", "r²SCAN+rVV10": 1.47, "rev-vdW-DF2": 1.42, "optB88-vdW": 1.33, "HSE06-D3(BJ)": 1.68, "ωB97M-V": 1.64}, {"member": "amorphous Si₃N₄ with 4.3 NH₂ and 4.3 NH per nm²", "note": "N–H* + Ru(dmpd)₂ → N–Ru(dmpd)* + Hdmpd. Its rate, and any one energy for its whole equation, let the by-product leave as the product takes its settled form, which has more bonds to the face. No barrier to that was searched for, so the rate is an upper limit. In r²SCAN+rVV10 its products lie 0.40 eV above that top, which can matter more to its rate.", "r²SCAN+rVV10": 1.18, "rev-vdW-DF2": 1.12, "optB88-vdW": 1.09, "HSE06-D3(BJ)": 1.28, "ωB97M-V": 1.6}, {"member": "amorphous Ta₂O₅ with 4.7 OH per nm²", "note": "O–H* + Ru(dmpd)₂ → O–Ru(dmpd)* + Hdmpd. Its saddle is that of one stage of the reaction, and wasn't joined to the reactants and the product, so a higher one may lie on the way. In r²SCAN+rVV10 its products lie 0.91 eV above that top, which can matter more to its rate.", "r²SCAN+rVV10": 0.6, "rev-vdW-DF2": 0.47, "optB88-vdW": 0.48, "HSE06-D3(BJ)": 0.59}, {"member": "amorphous TiO₂ with 4.1 OH per nm²", "note": "O–H* + Ru(dmpd)₂ → O–Ru(dmpd)* + Hdmpd. Its rate, and any one energy for its whole equation, let the by-product leave as the product takes its settled form, which has more bonds to the face. No barrier to that was searched for, so the rate is an upper limit. In r²SCAN+rVV10 its products lie 0.91 eV above that top, which can matter more to its rate.", "r²SCAN+rVV10": 0.66, "rev-vdW-DF2": 0.66, "optB88-vdW": 0.55, "HSE06-D3(BJ)": 0.8}, {"member": "bare Cu(111)", "note": "Ru(dmpd)₂ → C₁₄H₂₁Ru* + H*, by C–H scission. Its cell is the wider one.", "r²SCAN+rVV10": 1.17, "rev-vdW-DF2": 1.27, "optB88-vdW": 1.38}, {"member": "bare Mo(110)", "note": "Ru(dmpd)₂ → C₁₄H₂₁Ru* + H*, by C–H scission. The bound molecule has a bond far longer than in the gas (Ru–C, by 61%), so it's only loosely called whole. Its binding, and the barriers that count from it, are those of a molecule that has already opened or partly come apart.", "r²SCAN+rVV10": 0.3, "rev-vdW-DF2": 0.28, "optB88-vdW": 0.31}, {"member": "bare Ru(0001)", "note": "Ru(dmpd)₂ → C₁₄H₂₁Ru* + H*, by C–H scission. The bound molecule comes within 2.5 Å of its periodic image, so its energy includes that contact. The bound molecule has a bond far longer than in the gas (Ru–C, by 91%), so it's only loosely called whole. Its binding, and the barriers that count from it, are those of a molecule that has already opened or partly come apart.", "r²SCAN+rVV10": 0.06, "rev-vdW-DF2": 0.06, "optB88-vdW": 0.1}, {"member": "bare W(110)", "note": "Ru(dmpd)₂ → C₁₄H₂₁Ru* + H*, by C–H scission. The bound molecule comes within 3.0 Å of its periodic image, so its energy includes that contact. The bound molecule has a bond far longer than in the gas (Ru–C, by 84%), so it's only loosely called whole. Its binding, and the barriers that count from it, are those of a molecule that has already opened or partly come apart.", "r²SCAN+rVV10": 0.41, "rev-vdW-DF2": 0.44, "optB88-vdW": 0.5}, {"member": "hydroxylated monoclinic ZrO₂(-111), with 4.5 bridging OH per nm²", "note": "O–H* + Ru(dmpd)₂ → O–Ru(dmpd)* + Hdmpd. Its rate, and any one energy for its whole equation, let the by-product leave as the product takes its settled form, which has more bonds to the face. No barrier to that was searched for, so the rate is an upper limit.", "r²SCAN+rVV10": 1.36, "rev-vdW-DF2": 1.28, "optB88-vdW": 1.21, "HSE06-D3(BJ)": 1.53, "ωB97M-V": 1.51}, {"member": "methylated amorphous SiO₂ (a model of SiOCH), with 2.8 Si–CH₃ and 1.4 OH per nm²", "note": "O–H* + Ru(dmpd)₂ → O–Ru(dmpd)* + Hdmpd. Its saddle is very loose, or another motion's. In r²SCAN+rVV10 its products lie 0.59 eV above that top, which can matter more to its rate.", "r²SCAN+rVV10": 1.35, "rev-vdW-DF2": 1.28, "optB88-vdW": 1.32, "HSE06-D3(BJ)": 1.36, "ωB97M-V": 1.49}, {"member": "β-Si₃N₄(0001) with 6.0 OH and 6.0 NH per nm²", "note": "O–H* + Ru(dmpd)₂ → O–Ru(dmpd)* + Hdmpd. Another proposed path, which might be lower, came to nothing in DFT. Its saddle is very loose, or another motion's. In r²SCAN+rVV10 its products lie 0.88 eV above that top, which can matter more to its rate.", "r²SCAN+rVV10": 1.03, "rev-vdW-DF2": 0.98, "optB88-vdW": 0.9, "HSE06-D3(BJ)": 1.15, "ωB97M-V": 1.16}]}, {"quantity": "the fastest reaction's effective free-energy barrier G at 250 °C and 10 Pa, in eV, such that its rate for a site is (kT/h) exp(−G/kT)"}]}